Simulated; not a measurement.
{"material": "amorphous Si₀.₇Ga₀.₃O₁.₁₃N₀.₄₈ on 4H-SiC", "family": "amorphous insulators on GaN and silicon carbide", "design": {"channel": "4H-SiC", "host": "Si", "guest": "Ga", "share": 0.3, "nitrogen": 0.3}, "what": "one cell of amorphous Si₀.₇Ga₀.₃O₁.₁₃N₀.₄₈", "formula": "Ga14N22O54Si33", "method": "Quenched from the melt with the learned potential PET-MAD, which also gave the vibrations, and relaxed with its cell in r²SCAN (our DFT code). The gap with vibrations is from one snapshot, so its difference from the gap at rest is noisy. A gap is at Γ. It passes over one filled level for every 20 anions, and up to as many empty ones that are spread over fewer than ten atoms. The optical permittivity is from r²SCAN in VASP.", "check_against_measurements": {"summary": "Barriers for holes were compared with 18 photoemission values from three groups, mostly of simple oxides on GaN. A change of insulator within one group's values was 0.63 eV off, against 1.03 eV for predicting no change, but among the metal oxides alone it was hardly better than predicting no change. Barriers for electrons failed the same check (1.6 eV off, no better than no change), and oxynitrides, the interface's own dipole and the other properties are unchecked.", "properties": {"barrier for holes": {"bar": "missed, with an error in a change of 0.63 eV, where 0.5 was allowed and predicting no change gives 1.03", "least_change_taken_as_resolved": "0.65 eV"}}, "failed": {"barrier for electrons": "an error in a change of 1.63 eV, against a bar of 0.50 and 1.60 for predicting no change"}}, "known_limit": "Against 12 measured cases on GaN and SiC, ten of this method's conduction edges were within about 0.8 eV, as often high as low. MgO's was about 3 eV too low, and that of an oxide of Al and Ti 1.5 eV too high. So a change in the barrier for electrons between insulators was no better than predicting none.", "caveats": ["By our own rule, a cell is partly crystallised if its cations' strongest Bragg peak is over half a perfect crystal's. Glassy ones have 0.15 to 0.4 of it, and some lie between.", "The hybrid's gaps of these glasses can miss those of real films by about 2 eV either way. Silica's is 9.9 eV against a measured 8.9 (Afanas'ev and Stesmans, 2000), and MgO's barriers on GaN are 2.3 eV for holes and 0.1 for electrons, against a measured 1.2 and 2.8 (Supardan and colleagues, 2019)."], "quench_ps": 13.8, "partly_crystallised": false, "density_g_cm3": 2.894, "optical_permittivity_zz": 2.73, "gap_ev": {"r2scan": 3.315, "hse06": 4.344, "dielectric_dependent_pbe0": 6.185, "dielectric_dependent_pbe0_with_vibrations": 6.171}, "cations": {"Ga": {"anions_around": 3.929, "median_bond_angstrom": 1.889}, "Si": {"anions_around": 3.97, "median_bond_angstrom": 1.657}}, "largest_force_left_ev_angstrom": 0.032, "structure_from_learned_potential": {"lattice_angstrom": [[12.135, 0.0, 0.0], [0.0, 12.135, 0.0], [0.0, 0.0, 12.135]], "sites_fractional": [["Si", 0.8462, 0.1806, 0.5903], ["O", 0.9448, 0.1424, 0.9346], ["O", 0.0653, 0.5516, 0.9575], ["N", 0.7703, 0.9985, 0.8886], ["Si", 0.0807, 0.8787, 0.9004], ["Ga", 0.6777, 0.7813, 0.245], ["O", 0.8417, 0.0297, 0.0858], ["Si", 0.8869, 0.2523, 0.8861], ["Si", 0.5346, 0.3492, 0.3749], ["Si", 0.0731, 0.2561, 0.5209], ["Si", 0.4362, 0.7496, 0.2893], ["O", 0.822, 0.4641, 0.1514], ["O", 0.4419, 0.7962, 0.1544], ["O", 0.0433, 0.354, 0.4336], ["O", 0.1874, 0.3942, 0.822], ["Si", 0.5085, 0.3418, 0.7848], ["Si", 0.6847, 0.9859, 0.282], ["N", 0.8793, 0.5174, 0.7464], ["Ga", 0.2248, 0.8698, 0.3881], ["Si", 0.2795, 0.943, 0.6614], ["N", 0.7163, 0.6555, 0.8049], ["Si", 0.8855, 0.0239, 0.9604], ["O", 0.214, 0.3574, 0.2984], ["N", 0.4036, 0.0225, 0.1652], ["N", 0.1567, 0.006, 0.3499], ["O", 0.6188, 0.4243, 0.4512], ["O", 0.8401, 0.105, 0.7027], ["O", 0.5258, 0.5921, 0.9227], ["O", 0.6825, 0.5347, 0.6277], ["N", 0.7626, 0.1012, 0.2674], ["O", 0.1749, 0.9769, 0.1214], ["N", 0.0695, 0.7273, 0.5762], ["O", 0.2147, 0.1548, 0.1857], ["Si", 0.7378, 0.5619, 0.131], ["O", 0.4471, 0.4265, 0.0472], ["O", 0.9969, 0.5301, 0.5501], ["O", 0.7234, 0.7974, 0.9888], ["N", 0.7461, 0.1431, 0.5056], ["O", 0.4773, 0.5521, 0.5463], ["Ga", 0.4591, 0.0996, 0.9393], ["Si", 0.2303, 0.0753, 0.448], ["N", 0.3388, 0.0301, 0.7513], ["N", 0.4079, 0.3839, 0.422], ["Si", 0.7829, 0.7058, 0.9232], ["Si", 0.7101, 0.3245, 0.9357], ["Si", 0.4223, 0.5066, 0.9433], ["O", 0.2401, 0.8219, 0.703], ["Ga", 0.0414, 0.6824, 0.0368], ["Ga", 0.1445, 0.5767, 0.5948], ["Si", 0.5554, 0.4038, 0.1211], ["O", 0.8382, 0.3131, 0.615], ["O", 0.5327, 0.3583, 0.2406], ["O", 0.5453, 0.3719, 0.6606], ["N", 0.1575, 0.7367, 0.3456], ["O", 0.5835, 0.2272, 0.3864], ["Ga", 0.9352, 0.4177, 0.6433], ["O", 0.0042, 0.3913, 0.2254], ["O", 0.6126, 0.5219, 0.1409], ["Si", 0.3856, 0.5231, 0.4504], ["Ga", 0.1944, 0.5353, 0.8714], ["O", 0.973, 0.926, 0.9593], ["N", 0.2515, 0.5505, 0.4922], ["O", 0.5766, 0.0147, 0.3652], ["O", 0.1134, 0.5456, 0.3192], ["Ga", 0.2973, 0.2781, 0.3974], ["Ga", 0.7456, 0.2142, 0.37], ["O", 0.6419, 0.4227, 0.8581], ["Si", 0.1259, 0.0556, 0.2238], ["Si", 0.5815, 0.4704, 0.5711], ["N", 0.4915, 0.2131, 0.827], ["O", 0.0401, 0.8253, 0.782], ["O", 0.7381, 0.5823, 0.9885], ["O", 0.0824, 0.3317, 0.6406], ["Si", 0.781, 0.6004, 0.6889], ["O", 0.3464, 0.1214, 0.3846], ["Si", 0.2446, 0.0793, 0.8498], ["O", 0.1729, 0.1807, 0.7926], ["Si", 0.9556, 0.6626, 0.5298], ["Ga", 0.4236, 0.0016, 0.3205], ["N", 0.6259, 0.9225, 0.1633], ["Si", 0.041, 0.6721, 0.3034], ["Si", 0.647, 0.5599, 0.8837], ["O", 0.7533, 0.8817, 0.3289], ["O", 0.5626, 0.7191, 0.3163], ["Si", 0.1148, 0.2977, 0.7739], ["O", 0.472, 0.1133, 0.566], ["Ga", 0.9851, 0.5864, 0.8288], ["Ga", 0.5983, 0.1088, 0.4947], ["O", 0.1591, 0.979, 0.8657], ["Ga", 0.6711, 0.9401, 0.9959], ["N", 0.308, 0.1071, 0.972], ["Si", 0.7351, 0.089, 0.7883], ["O", 0.8716, 0.2445, 0.1421], ["O", 0.8137, 0.3394, 0.3282], ["N", 0.3677, 0.6201, 0.3347], ["O", 0.8392, 0.6805, 0.5962], ["Si", 0.095, 0.4041, 0.3197], ["O", 0.1318, 0.7816, 0.9747], ["O", 0.3101, 0.571, 0.9536], ["Si", 0.8708, 0.1157, 0.1836], ["O", 0.7652, 0.675, 0.1859], ["O", 0.9151, 0.694, 0.9253], ["O", 0.9858, 0.3045, 0.8132], ["N", 0.5189, 0.9648, 0.9781], ["Si", 0.8756, 0.3579, 0.2132], ["N", 0.1334, 0.6178, 0.7504], ["O", 0.9429, 0.6735, 0.3953], ["N", 0.7484, 0.2201, 0.8521], ["Ga", 0.4799, 0.102, 0.7109], ["O", 0.8387, 0.3595, 0.9571], ["O", 0.6233, 0.0524, 0.7299], ["Si", 0.12, 0.7566, 0.7013], ["O", 0.4235, 0.4319, 0.8311], ["O", 0.9738, 0.1691, 0.5393], ["O", 0.9971, 0.0897, 0.2201], ["Si", 0.2315, 0.6215, 0.3701], ["O", 0.0029, 0.6802, 0.1783], ["Si", 0.2822, 0.0653, 0.1057], ["Si", 0.4879, 0.9212, 0.114], ["N", 0.1954, 0.2029, 0.4932], ["O", 0.6352, 0.3216, 0.0466], ["N", 0.2468, 0.9652, 0.5342], ["N", 0.3764, 0.8568, 0.359]]}, "structure_after_r2scan": {"lattice_angstrom": [[12.216, -0.111, 0.003], [-0.111, 11.934, 0.334], [0.003, 0.334, 12.112]], "sites_fractional": [["Si", 0.8515, 0.172, 0.5926], ["O", 0.9454, 0.1509, 0.9414], ["O", 0.0576, 0.5403, 0.9602], ["N", 0.7675, 0.0149, 0.9129], ["Si", 0.0739, 0.8748, 0.8944], ["Ga", 0.6732, 0.7778, 0.2489], ["O", 0.8726, 0.0199, 0.1045], ["Si", 0.8874, 0.2612, 0.8869], ["Si", 0.5366, 0.3484, 0.3769], ["Si", 0.0768, 0.2541, 0.523], ["Si", 0.4321, 0.7497, 0.2936], ["O", 0.8229, 0.4704, 0.1452], ["O", 0.4357, 0.7986, 0.1588], ["O", 0.0425, 0.3504, 0.4292], ["O", 0.1883, 0.3905, 0.8229], ["Si", 0.5085, 0.3446, 0.7793], ["Si", 0.6849, 0.9848, 0.2811], ["N", 0.8726, 0.5137, 0.7422], ["Ga", 0.2272, 0.8692, 0.3941], ["Si", 0.2835, 0.9399, 0.6686], ["N", 0.7164, 0.6586, 0.7965], ["Si", 0.8895, 0.0267, 0.9728], ["O", 0.2141, 0.3653, 0.2936], ["N", 0.4025, 0.028, 0.1669], ["N", 0.1611, 0.0088, 0.3563], ["O", 0.6177, 0.4364, 0.4413], ["O", 0.8424, 0.1034, 0.7134], ["O", 0.5209, 0.593, 0.9155], ["O", 0.6829, 0.5443, 0.6168], ["N", 0.7644, 0.1025, 0.2655], ["O", 0.1685, 0.9858, 0.1298], ["N", 0.0769, 0.7305, 0.5727], ["O", 0.2211, 0.1636, 0.186], ["Si", 0.7312, 0.5624, 0.1285], ["O", 0.4492, 0.4156, 0.0422], ["O", 0.9969, 0.5323, 0.5495], ["O", 0.7197, 0.7979, 0.9761], ["N", 0.757, 0.1257, 0.5067], ["O", 0.4765, 0.5573, 0.5391], ["Ga", 0.4551, 0.1025, 0.9397], ["Si", 0.2349, 0.0757, 0.4528], ["N", 0.339, 0.0309, 0.7551], ["N", 0.4105, 0.3839, 0.4221], ["Si", 0.7797, 0.7071, 0.9149], ["Si", 0.7119, 0.3296, 0.9331], ["Si", 0.4198, 0.5008, 0.9375], ["O", 0.2423, 0.8153, 0.7129], ["Ga", 0.032, 0.6705, 0.035], ["Ga", 0.1441, 0.5733, 0.5973], ["Si", 0.5547, 0.3935, 0.1203], ["O", 0.8404, 0.3079, 0.6035], ["O", 0.5297, 0.3408, 0.2411], ["O", 0.547, 0.3763, 0.6542], ["N", 0.1581, 0.7399, 0.342], ["O", 0.5931, 0.2299, 0.4053], ["Ga", 0.9302, 0.4159, 0.6427], ["O", 0.006, 0.3978, 0.2187], ["O", 0.6092, 0.5138, 0.1439], ["Si", 0.3831, 0.5226, 0.449], ["Ga", 0.188, 0.5298, 0.8758], ["O", 0.9667, 0.9252, 0.9461], ["N", 0.2493, 0.5453, 0.4938], ["O", 0.579, 0.015, 0.3627], ["O", 0.111, 0.5483, 0.3189], ["Ga", 0.2978, 0.2818, 0.3922], ["Ga", 0.7499, 0.2099, 0.372], ["O", 0.6376, 0.4257, 0.8541], ["Si", 0.1285, 0.0657, 0.2311], ["Si", 0.5828, 0.4788, 0.5614], ["N", 0.4932, 0.2126, 0.8228], ["O", 0.0384, 0.8244, 0.7754], ["O", 0.728, 0.5825, 0.9852], ["O", 0.0861, 0.333, 0.6365], ["Si", 0.7809, 0.6045, 0.6826], ["O", 0.3509, 0.1251, 0.3876], ["Si", 0.2437, 0.078, 0.8495], ["O", 0.1686, 0.1772, 0.7877], ["Si", 0.9608, 0.6691, 0.5274], ["Ga", 0.4252, 0.0053, 0.3243], ["N", 0.6233, 0.9233, 0.1637], ["Si", 0.0407, 0.6774, 0.3007], ["Si", 0.641, 0.5637, 0.8775], ["O", 0.7502, 0.8766, 0.3305], ["O", 0.5568, 0.7151, 0.3208], ["Si", 0.1149, 0.2978, 0.7704], ["O", 0.4827, 0.0792, 0.5703], ["Ga", 0.9774, 0.5765, 0.8295], ["Ga", 0.6085, 0.0927, 0.4995], ["O", 0.1593, 0.9742, 0.865], ["Ga", 0.6634, 0.9376, 0.9994], ["N", 0.3044, 0.1089, 0.9708], ["Si", 0.7373, 0.0955, 0.7989], ["O", 0.8743, 0.2491, 0.1384], ["O", 0.8174, 0.3391, 0.3247], ["N", 0.3614, 0.6198, 0.3324], ["O", 0.8461, 0.6895, 0.5928], ["Si", 0.0944, 0.4058, 0.315], ["O", 0.1226, 0.7753, 0.9728], ["O", 0.3077, 0.5615, 0.9518], ["Si", 0.8795, 0.1188, 0.1901], ["O", 0.7553, 0.6766, 0.1812], ["O", 0.9099, 0.6873, 0.9215], ["O", 0.9854, 0.3123, 0.8071], ["N", 0.5127, 0.9649, 0.9795], ["Si", 0.878, 0.3616, 0.2081], ["N", 0.1256, 0.6121, 0.7522], ["O", 0.9446, 0.6812, 0.3928], ["N", 0.7517, 0.2309, 0.8483], ["Ga", 0.4856, 0.0973, 0.7145], ["O", 0.8399, 0.3692, 0.9531], ["O", 0.6278, 0.0523, 0.7431], ["Si", 0.1197, 0.7546, 0.7011], ["O", 0.4232, 0.4322, 0.824], ["O", 0.9803, 0.1622, 0.5491], ["O", 0.0042, 0.1103, 0.2379], ["Si", 0.2273, 0.621, 0.3697], ["O", 0.9983, 0.6818, 0.1767], ["Si", 0.2804, 0.0706, 0.1078], ["Si", 0.4831, 0.9253, 0.1168], ["N", 0.1985, 0.2033, 0.4943], ["O", 0.6388, 0.3195, 0.046], ["N", 0.253, 0.9607, 0.5395], ["N", 0.3774, 0.8562, 0.3637]]}, "run_times": ["r²SCAN and HSE06 on the channel's crystal in our DFT code (8 atoms): 8 s on 16 vCPUs (Intel Xeon).", "melt, quench and vibrations of the glass with PET-MAD, 6 runs (123 atoms): 2,145 to 3,449 s each on 4 vCPUs (AMD EPYC).", "r²SCAN relaxation of the glass in our DFT code, 6 runs (123 atoms): 153 to 529 s each on 16 vCPUs (AMD EPYC, Intel Xeon).", "levels of the glass in our DFT code, once with HSE06 and twice with dielectric-dependent PBE0, 6 runs (123 atoms): 252 to 461 s each on 16 vCPUs (AMD EPYC, Intel Xeon).", "melt and quench of the insulator on the channel with PET-MAD, 10 runs (301 atoms): 1,266 to 3,832 s each on 16 vCPUs (AMD EPYC, Intel Xeon).", "r²SCAN relaxation of the stack in our DFT code, 10 runs (397 atoms): 159 to 298 s each on 16 vCPUs (AMD EPYC, Intel Xeon)."]}